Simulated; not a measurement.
{"film": "amorphous In–Mg oxide (In:Mg = 5:1)", "defect": "one added H", "series": "Added H atoms in amorphous In–Mg oxide (In:Mg = 5:1), from site to site", "method": "Plane-wave PAW DFT in our DFT code, at the one k-point (¼, ¼, ¼) and at the film's own fixed lattice. r²SCAN found the structures, with the middle of a smooth cutoff at 330 eV in the searches and then at 540 eV. HSE06, DD-PBE0 and HISS are single points at those structures, at 510 eV. DD-PBE0 has 1/ε∞ = 0.254 of exact exchange, by the film's calculated ε∞, and HISS is a double range-separated hybrid. An even number of electrons was relaxed without spin, and then tested for a lower magnetic state in r²SCAN, but in the hybrids only at saddles with a narrow gap. \"HSE06, relaxed\" is no single point, but has each structure converged again in HSE06. At each charge DFT relaxed starting structures about the site, and for a full shell that stayed there a learned potential proposed more. The lowest form at the site was taken, which needn't be the lowest in the cell. Where hops were searched, it then settled, step by step, into any lower minimum that it reaches with its electrons kept, either over less than 0.2 eV or, if that minimum is no hop away, by a way no higher than its lowest hop. Values are for the settled form unless they say otherwise. H was searched throughout one sphere, of radius 3.5 Å about an O, so its forms lie at different places. At +1 it's a hydroxyl. At −1 it was searched as H⁻ on metal, and separately as a hydroxyl beside two electrons that metals trap within 4.2 Å of the H, and a level takes the lower of those in each method unless it says otherwise. That second search mostly began by drawing two metals together as the O between them made way, or by making room for a lone pair on any Sn, Sb or Ge. It had no learned potential, hops or settling, so how fast its form arises is unknown, and charge 0 wasn't started from it. A formation energy has the Fermi level at the conduction edge, counts O from ½O₂ and H from ½H₂ at rest, and has Kumagai and Oba's correction for a charge's images. A level (q/q′) is the Fermi level at which those charges tie. Levels are counted from the same method's conduction edge in the perfect cell, with its atoms at rest, so a negative one is in the gap and a positive one in the band. That edge is at Γ, from a 2×2×2 mesh. Electrons that spread over more than a quarter of the atoms are the band's, and give no value. Atoms' shares and charges, lengths and harmonic wavenumbers are r²SCAN's. A free energy adds the ideal gas and three modes for each atom that comes or goes, and no other change in the film's vibrations or edges. To see whether the glass itself had relaxed, each full shell's form was undone, with any missing O put back in the best of up to 25 holes. A form one hop away wasn't, and may include such a gain. It's the end of one of the lowest few hops, and others may end lower. A metal counts as bonded to O and to H within 2.65 and 2.45 Å for In and 2.65 and 2.45 Å for Mg. A bond to O is broken or made if it passes that by 0.15 Å on both sides. Coordinates are in Å from the O, the vacant site, the H or the middle of two H.", "film's_making": "The film is modelled by 6 cubic and periodic cells of 145 atoms, with no surface and no hydrogen of their own. They're fully oxidised (In at +3, Mg at +2), so no cation dopes them, and they have no carriers. A learned potential cooled each from a melt, at 30 K/ps from 1,900 to 700 K, at no pressure. Its cations began mixed at random, and cells so small can't show whether they would separate. 2 more of this film's cells were dropped for beginning to crystallise. r²SCAN relaxed the cells to zero pressure, though a cube keeps a shear stress, mostly of 1 to 2 GPa, and aged them: it put a vacancy (neutral, and +2) or a proton at each O, or a hydride beside each metal atom, relaxed, undid that and relaxed again, and kept forms that were over 0.04 eV lower with no O–O or metal–metal bond. A wider search can still find lower ones. A sputtered or ALD film isn't made so, and its structure may differ.", "known_errors": "A random sample of defects was repeated, across some tens of amorphous oxides of In or Sn with various other cations. At the same structures, 34 r²SCAN levels differed in VASP by 0.03 eV, and 70 formation energies by 0.05 (root mean squares; 2 and 4% of the gap). From each method's conduction edge, 136 levels lay on average 0.53 eV higher in r²SCAN than in the RPA with G₀W₀'s edge, and 0.38 higher in HSE06 (20 and 14% of G₀W₀'s gap). DD-PBE0's and HISS's differed from the RPA's by 2 and 4% of it (root mean squares), though their gaps are 19 and 23% wider. None of those was a one-electron level, or that of a hydroxyl's own search. At 16 sites in ten oxides with other cations than In, Ga and Zn, about 50% more starts were added to r²SCAN's search for a hydroxyl at −1. Fourteen kept their energy within 0.05 eV. One came out 0.09 eV higher, and one 0.74 lower, which lowers its level by about a third of r²SCAN's gap. The following tests are of the same methods in amorphous In–Ga–Zn oxides. At 34 sites r²SCAN's search was repeated with twice the effort and another seed. Of their 60 forms, 49 kept their energy within 0.05 eV. Seven came out lower, by up to 0.4 eV (about 30% of r²SCAN's gap), and four higher, by up to 0.75. Forms in five compositions were relaxed again in cells eight times as large, in r²SCAN at the lower cutoff and with no new search. Some bare vacancies then gave their electrons to the band, and fell by 0.4 to 1.5 eV (30% of r²SCAN's gap or more), so the small cell can hold forms that a film wouldn't. They were all three neutral ones whose filled level lay within 0.3 eV of the conduction edge, three of 13 from there to 0.7, and seven of nine at +1 within 0.6, but none of 13 deeper forms. With electrons kept at the defect, 39 levels moved by 0.05 eV (root mean square; 4% of that gap), and 81 formation energies by 0.06, but 20 others, in which more than five atoms move over 0.5 Å, by 0.18 (15%). Those tests were made before the hydroxyl was searched at −1. With about twice the starts its energy stayed within 0.05 eV at 17 of 24 sites, fell at six, by up to 0.3 eV (about 25% of r²SCAN's gap), and rose at one, by 0.4. A site then also starts from the whole cell's other minima, which lowered about one in eight, by a median of 0.3 eV and up to 1.2. Others may be missed by as much. In cells eight times as large, 20 forms with two electrons trapped beside one H were relaxed again too. Five of the nine whose filled level lay over r²SCAN's conduction edge or within 0.3 eV of it gave them to the band, but none of 11 deeper ones. With their electrons kept, their levels moved by 0.05 eV (root mean square; 3% of r²SCAN's gap). With the hydroxyl, 13 r²SCAN levels differed in VASP by 0.02 eV (2% of the gap), and 11 lay on average 0.57 eV over the RPA's, HSE06's 0.36 over, DD-PBE0's 0.04 under and HISS's 0.06 over (19, 12, 1 and 2% of G₀W₀'s gap). The correction for images puts its whole charge at the H, which by a model of two point charges lowers its level by about 0.02 eV.", "lab_check": "Nothing that this method gives for defects in this film has been checked against measurements. Against six measured amorphous oxides with Sn or Mg, HSE06's gaps were on average 31% too narrow, and HISS's and DD-PBE0's 12 and 15% off (root mean squares). What follows is of the same method in oxides of In, Ga and Zn alone. We found no measured thermodynamic level or formation energy of this defect in an amorphous film, so those and their trends with composition are unchecked. r²SCAN and HSE06 make H a shallow donor in crystalline ZnO, In₂O₃ and β-Ga₂O₃, as H or muonium is observed to be, while DD-PBE0 and HISS put its (+1/−1) level 0.3 eV under β-Ga₂O₃'s conduction edge. In dense amorphous InGaZnO₄ each method makes the lowest H⁺ stabler than the lowest H⁻ up to the conduction edge, in all eight cells, and in HSE06 no neutral atom was stable at any of 58 sites, as measured carriers and muons imply. A hydroxyl beside two trapped electrons, which was searched after that check, is stabler than the cell's lowest H⁺ at the edge in one of them in DD-PBE0 and HISS, and in none in r²SCAN or HSE06. With no bar set, H⁻'s filled level there (at the 50 or so sites where it stood out from the valence band) was on average 27% shallower in HSE06 than a measured state that grows with H but may be OH's, and 3 to 6% deeper in HISS and DD-PBE0. Five of hydrogen's harmonic wavenumbers in crystalline ZnO and In₂O₃ were 5.3% from measured ones in r²SCAN (root mean square, with the stretches' anharmonicity taken out), which just misses our bar of 5%. HSE06's gap of amorphous InGaZnO₄ is 21% under measured ones, and DD-PBE0's and HISS's are 8 to 9% over.", "cell": {"atoms": "In50 Mg10 O85", "side_Å": 12.41, "film's_density_g/cm³": 6.47}, "site": "cell 1, site 78, an O that was chosen at random, apart from its cell's others", "cell's_gap_eV": {"r²SCAN": 1.15, "HSE06": 2.13, "DD-PBE0": 2.86, "HISS": 3.06, "HSE06, relaxed": 2.2}, "calculated_static_permittivity_in_the_correction": 14.6, "charges": [{"charge": "+1", "starting_structures": "56, of which 11 went to another place or bonding", "hydrogen_is": "a hydroxyl", "hydrogen": [{"nearest_O_Å": 1.007, "next_O_Å": 1.6, "between_those_O_Å": 2.59, "nearest_O's_metals": "In at 2.16 Å (6 O), In at 2.19 Å (5 O), In at 2.21 Å (6 O)", "Bader_charge_e": 0.62}], "from_the_chosen_site_Å": 3.66, "film's_change": {"furthest_move": "In by 0.29 Å"}, "atoms_within_3.5_Å_xyz": "H 0.00 0.00 0.00; O 0.00 0.98 0.25; O -0.38 -1.54 -0.22; In -2.36 -0.63 -0.23; O -0.29 0.43 -2.46; In 1.35 -1.79 1.28; In 2.01 1.75 0.12; O 2.66 -0.39 0.20; In -0.96 2.12 -1.38; In -0.48 1.27 2.37; O 0.89 -0.21 2.63; O -2.18 -0.01 1.83; In -0.28 -1.70 -2.39; O -2.91 1.33 -0.84; O 0.91 3.12 -1.26", "H's_wavenumbers_cm⁻¹": [2853, 1230, 1038], "formation_energy_eV": {"r²SCAN": -0.97, "HSE06": -0.87, "DD-PBE0": -0.55, "HISS": -0.54, "HSE06, relaxed": -0.83}, "of_which_the_images'_correction_in_r²SCAN_eV": 0.1, "to_add_for_a_free_energy_eV": {"for its H, against 0.05 bar of H₂": {"250 °C": 0.56}}}, {"charge": "0", "searched_without": "any start from the hydroxyl beside trapped electrons, which with one electron may be a form too, and the lowest", "starting_structures": "2, of which 1 trapped their charge elsewhere in the film and 1 gave electrons to the conduction band", "no_form": "r²SCAN found none here, and the hybrids weren't tried."}, {"charge": "−1", "searched_as": "H⁻ on metal", "starting_structures": "45, of which 7 went to another place or bonding and 13 gave electrons to the conduction band", "hydrogen_is": "H on metal", "hydrogen": [{"nearest_O_Å": 2.448, "its_metals": "In at 1.75 Å (4 O), In at 2.31 Å (6 O)", "Bader_charge_e": -0.41}], "from_the_chosen_site_Å": 3.23, "film's_change": {"furthest_move": "O by 1.28 Å", "move_over_0.5_Å": "4 O and 1 In", "bonds_broken": "3 In–O", "bonds_made": "6 In–O"}, "atoms_within_3.5_Å_xyz": "H 0.00 0.00 0.00; In 0.45 -0.35 -1.65; In -0.40 1.42 1.78; O -1.55 1.89 -0.04; O 0.60 -2.47 -0.67; O 0.90 -0.12 2.47; In 0.96 -2.04 1.43; O -2.01 -0.17 1.88; In -2.95 0.29 0.03; O 0.97 2.83 0.79; O 0.29 1.55 -2.72; O 2.49 0.00 -2.00; In -0.12 3.01 -1.14", "H's_wavenumbers_cm⁻¹": [1710, 714, 370], "highest_filled_Kohn–Sham_level_with_over_8%_on_H,_where_near_or_over_the_valence_edge_eV": {"HSE06, relaxed": -2.1}, "formation_energy_eV": {"r²SCAN": 1.25, "HSE06": 1.36, "DD-PBE0": 1.03, "HISS": 1.18, "HSE06, relaxed": 1.33}, "of_which_the_images'_correction_in_r²SCAN_eV": 0.09, "a_lower_form_one_hop_away": {"hop": "from H on metal to a hydroxyl", "barrier_in_r²SCAN_eV": 0.9, "formation_energy_eV": {"r²SCAN": 0.72, "HSE06": 0.55, "DD-PBE0": 0.23, "HISS": 0.3, "HSE06, relaxed": 0.52}}, "to_add_for_a_free_energy_eV": {"for its H, against 0.05 bar of H₂": {"100 °C": 0.28}}}, {"charge": "−1", "searched_as": "a hydroxyl beside two trapped electrons", "starting_structures": "89, of which 66 gave electrons to the conduction band, 7 went to another place or bonding and 3 trapped their charge elsewhere in the film", "hydrogen_is": "a hydroxyl", "hydrogen": [{"nearest_O_Å": 0.988, "next_O_Å": 1.91, "between_those_O_Å": 2.86, "nearest_O's_metals": "In at 2.25 Å (6 O), In at 2.28 Å (6 O), In at 2.30 Å (6 O)", "Bader_charge_e": 0.58}], "trapped_electrons": {"of_the_highest_filled_level": "In with 4 O has 19% (and gains 0.62 e), In with 4 O has 15% (and gains 0.42 e)", "closest_of_those_metals": "In–In at 2.81 Å, against 3.05 in the perfect film"}, "from_the_chosen_site_Å": 2.01, "film's_change": {"furthest_move": "O by 1.36 Å", "move_over_0.5_Å": "6 O", "bonds_broken": "4 In–O", "bonds_made": "6 In–O"}, "atoms_within_3.5_Å_xyz": "H 0.00 0.00 0.00; O -0.37 0.78 0.49; O 0.78 -1.03 -1.40; In 1.77 1.52 0.82; O 2.22 -0.52 1.23; In -1.22 -1.75 -1.47; In -1.75 1.57 -1.11; In -1.92 0.08 2.01; O 1.68 1.81 -1.30; O -1.29 0.16 -2.70; In 2.30 -1.94 -0.20; O -0.56 -1.45 2.60; O -3.10 0.57 0.18; In 0.95 0.53 -3.00", "H's_wavenumbers_cm⁻¹": [3278, 1073, 864], "trapped_electrons'_Kohn–Sham_level_eV": {"r²SCAN": -0.18, "HSE06": -0.68, "DD-PBE0": -1.36, "HISS": -1.18, "HSE06, relaxed": -0.73}, "formation_energy_eV": {"r²SCAN": 0.84, "HSE06": 0.77, "DD-PBE0": 0.46, "HISS": 0.65, "HSE06, relaxed": 0.75}, "of_which_the_images'_correction_in_r²SCAN_eV": 0.07, "relaxed_at_+1,_in_r²SCAN_at_the_lower_cutoff": {"over_the_form_given_at_+1_eV": 0.4, "film's_furthest_atom_from_its_first_place_Å": 1.24}}], "level_(+1/−1)_from_the_conduction_edge_eV": {"r²SCAN": 0.91, "HSE06": 0.82, "DD-PBE0": 0.51, "HISS": 0.59, "HSE06, relaxed": 0.79}, "that_level_with_each_form_at_−1_eV": {"searched as H⁻ on metal": {"r²SCAN": 1.11, "HSE06": 1.11, "DD-PBE0": 0.79, "HISS": 0.86, "HSE06, relaxed": 1.08}, "searched as a hydroxyl beside two trapped electrons": {"r²SCAN": 0.91, "HSE06": 0.82, "DD-PBE0": 0.51, "HISS": 0.59, "HSE06, relaxed": 0.79}}, "that_level_with_the_lower_forms_one_hop_away_eV": {"r²SCAN": 0.84, "HSE06": 0.71, "DD-PBE0": 0.39, "HISS": 0.42, "HSE06, relaxed": 0.67}, "stable_charge_at_the_conduction_edge,_before_any_hop": {"r²SCAN": "+1", "HSE06": "+1", "DD-PBE0": "+1", "HISS": "+1", "HSE06, relaxed": "+1"}, "those_methods_agree_on_it": true, "notes": ["At charge +1, it settled outside the places or the bonding that were searched, and the values are for where it went.", "In the first form at −1, the film doesn't go back once the defect is undone, but in r²SCAN stays 0.07 eV over where it began.", "In the second form at −1, in r²SCAN, the highest filled level lies over the conduction edge or within 0.3 eV of it, so in a larger cell the band may take its electrons.", "In the second form at −1, the film doesn't go back once the defect is undone, but in r²SCAN stays 0.15 eV over where it began."], "note_on_the_runs": "A run of rough relaxations has up to four, with the time of all and the steps of the longest.", "run_times": ["rough r²SCAN relaxations of a search, in our DFT code, 59 runs (145 to 146 atoms): 48 to 1,648 s each on 4 vCPUs (AMD EPYC, Intel Xeon).", "relaxations with a learned potential, and not DFT, 2 runs (146 atoms): 6 to 7 s each on one shared H100.", "r²SCAN relaxation and single point, in our DFT code, 6 runs (145 to 146 atoms): 173 to 761 s each on 8 vCPUs (AMD EPYC, Intel Xeon).", "single points in HSE06, DD-PBE0, HISS, with the search for lower states, in our DFT code, 4 runs (145 to 146 atoms): 35 to 60 s each on one H100.", "HSE06 relaxation and single point, in our DFT code, 4 runs (145 to 146 atoms): 19 to 22 s each on one H100.", "r²SCAN force constants by finite differences, in our DFT code, 3 runs (146 atoms): 350 to 623 s each on 8 vCPUs (Intel Xeon).", "the molecule H₂ in each method, in our DFT code (2 atoms): 42 s on one H200.", "single points in r²SCAN, HSE06, DD-PBE0, HISS, with the search for lower states, in our DFT code (145 atoms): 3,519 s on 32 vCPUs (Intel Xeon).", "single points in HSE06, with the search for lower states, in our DFT code (145 atoms): 489 s on 32 vCPUs (AMD EPYC)."]}